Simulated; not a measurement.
{"formula": "MgCd2S3", "space_group": "Imm2", "property": "orbital make-up of the electronic states", "method": {"name": "r²SCAN, with Löwdin's projections of the states", "program": "our DFT code", "known_error": "In our tests on 61 crystals, our DFT code and VASP agreed within 0.05 eV on a centre and 1 point on a share nine times in ten, but another choice of orbitals often changes a share by 10 to 60% of itself, and typically moves a centre by 0.1 eV, or by 0.3 for an early metal's d and 0.7 for a metal's p."}, "notes": ["Our DFT code projects the states on free atoms' orbitals, made orthogonal by Löwdin's method, and our own script averages over energy, so counts and shares are approximate.", "A shell's centre is the mean energy of the middle 80% of its filled states, over all its element's atoms, and its marks are the means around their 10% and 90% points. Its count includes its share of the bonds, so a formally empty shell has one too.", "In our tests against measurement (in arXiv:1505.05245 and arXiv:2007.11150), r²SCAN put the d states of Zn and Cd 1.6 to 3.2 eV too high.", "Energies are from the valence-band top, and states are counted down to −17 eV. A shell may have gaps between its marks, so its centre is a mean and needn't be a level. Weight in a distant band can pull a mark far out, and the centre too.", "The shares of the highest filled and the lowest empty state are means over any states that are degenerate with them. Those within 0.3 eV can differ, since a flatter band nearby can outweigh that state.", "The remaining notes are on the crystal's structure and ground state.", "The gap in r²SCAN is typically 20 to 30% too narrow, by our tests."], "caution": "Some of these results are doubtful; see the notes after them.", "values": {"filled_shells": {"Cd 4d": {"electrons_per_atom": 10.0, "centre_eV": -7.33, "lower_mark_eV": -7.6, "upper_mark_eV": -6.9}, "S 3p": {"electrons_per_atom": 5.3, "centre_eV": -1.78, "lower_mark_eV": -3.9, "upper_mark_eV": -0.6}}, "shares_within_0.3_eV_of_the_valence_band_top_percent": {"S 3p": 92, "Cd 4d": 6, "the rest": 2}, "shares_within_0.3_eV_of_the_conduction_band_bottom_percent": {"S 3p": 9, "the rest": 91}, "shares_of_the_highest_filled_state_percent": {"S 3p": 92, "Cd 4d": 6, "the rest": 1}, "shares_of_the_lowest_empty_state_percent": {"S 3p": 3, "the rest": 97}}, "structure": {"cell": {"a": 4.107, "b": 12.308, "c": 5.796}, "sites": [["Mg", "2a", 0, 0, 0], ["Cd", "4d", 0, 0.3347, 0.0031], ["S", "2b", 0, 0.5, 0.2676], ["S", "4d", 0, 0.162, 0.2444]], "relaxed_in": "r²SCAN", "starting_structure": "a calculated one from the Alexandria database"}, "ground_state": {"method": "r²SCAN", "program": "our DFT code", "energy_above_hull_meV_per_atom": 12, "magnetic_order": "none"}, "notes_on_the_results": {"notes": ["The rest of the states lies in shells that aren't named, such as most elements' outer s, or in no orbital, as between the atoms. At the conduction-band bottom it is so large that the named shells are a poor description. Most metals' empty p shells aren't projected on, so their neighbours' counts and shares take in part of that weight."]}, "run_times": {"this_property": ["Our DFT code, r²SCAN single point with density of states (6 atoms, 7×7×7 k-mesh, 14×14×14 k-mesh for the density of states): 18 s on 16 vCPUs (AMD EPYC)."]}}